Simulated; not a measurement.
{"property": "core-level binding energies and their shifts (XPS)", "surface": "Ru(0001), with a quarter layer of O in hcp hollows (2×2)", "species": "S (sulfur atom), adsorbed whole. It is bonded to 3 Ru of the surface, in a hollow with no atom of the next layer beneath it.", "structure_from": "r²SCAN+rVV10 in our DFT code relaxed it, after a search with a learned potential. It's the lowest structure found in which the adsorbate stays whole, and its reactions, which may lead lower, weren't searched for. In that functional it lies at -5.43 eV from the clean slab and the free adsorbate.", "series": ["Core levels after adsorption of single atoms on Ru(0001), with a quarter layer of O in hcp hollows (2×2), changing the element", "Core levels after adsorption of S on the metals, nitrides and oxides that meet in selective deposition, changing the surface", "Core levels after adsorption of S on Ru(0001), changing how the surface is ended"], "slab": "The slab was cut from the bulk crystal, with 4 atomic layers. The lowest 2 are held at the bulk's places. Here its cell has 64 Ru, 4 O and S in all, on 1.01 nm², which makes 0.99 of the added species per nm².", "definition": "A binding energy is the energy that takes one electron out of that atom's core shell, with the other electrons relaxed and the nuclei held, as in the main line of an X-ray photoelectron spectrum (XPS). It counts from the Fermi level. For a shift from a gas, the clean face's work function is added. A shift is this line less the other, so that a positive one is a higher binding energy. Its initial-state part is the change in the depth of the shell's Kohn–Sham level without a hole, and its final-state part is the rest, which is negative where the hole is better screened. Satellites, multiplets and vibrations are left out.", "method": "Plane-wave PAW DFT in VASP 6.6.1, in r²SCAN, RPBE and PBEsol, all on that one structure, with a cutoff of 450 eV, real-space projectors, Gaussian smearing of 0.15 eV, a shifted 3×3 mesh, and the Coulomb kernel cut off across the vacuum. The PAW files are Ru, O and S_GW. Each energy is the difference of two self-consistent total energies, with and without the hole (ΔSCF). The hole is spherical and has no spin, and the rest of the core is frozen. The runs have no spin. The electron goes to the Fermi level. Our own classical correction, for a charge and its mirror image with the calculated dipole, takes out the repulsion of the hole's periodic images. Charges are Bader's, from critic2, and count the hole's own. They're only a rough guide to a shift, since a hole makes its atom's basin swell, and the border between two atoms of one element moves easily. So a species' gain of Bader electrons overstates what the hole draws from the slab, most of all where its atom is bonded to the surface. A bond here is a distance within about 0.4 Å of the sum of two covalent radii.", "scale": "The calculation gives only differences, so each functional is made to match one measured line of each element, which no shift depends on: S 2p3/2 at 170.2 eV in H2S gas (as given by Jolly, 1980); Ru 3d5/2 at 280 eV from the Fermi level in ruthenium (as given by the X-Ray Data Booklet).", "known_errors": "Our lab check was on faces of metals, clean and with atoms or small molecules. r²SCAN missed 19 measured shifts of the substrate's own top atoms by 0.07 eV on average, or 20% of their mean size (RPBE by 0.06 eV and PBEsol by 0.06 eV), and by 0.1 at most, and had the right sign in 15 of the 15 of 0.2 eV or more. It missed 34 binding energies by 0.20 eV on average, or 0.05% (RPBE by 0.26 eV and PBEsol by 0.27 eV), and by 0.7 at most. In a change of those from one species or surface to another it missed by 0.29 eV, or 23% of the changes' mean size. That met our own marks. On the molecules by which we chose the PAW files, r²SCAN's shifts differed on average from those of all-electron PySCF, whose whole core relaxes, by 0.29 eV for S (6%; 6 molecules; 0.05 eV in the final-state part alone) and 0.34 eV for Ru (5%; 3 molecules; 0.07 eV in the final-state part alone). In tests on Al, Cu or Ru, a line moved by 0.02 eV on average and 0.07 at most with the holes twice as far apart, at the same coverage (6 holes, in PBEsol); by 0.01 eV on average and 0.02 at most with a finer k-mesh (6 holes, in PBEsol); by 0.04 eV on average and 0.14 at most with a cutoff of 600 eV and exact projectors (6 holes, in r²SCAN). At the top of a tall species the holes' distance moved one by 0.11 eV. No thicker slab of a metal was tested. No shift of a surface species from a free molecule was checked against measurements, and such a one also has the error of the face's vacuum level. The lines are for this coverage, and include the field of the species in the other cells. In three PBEsol tests outside metals, a quarter of the coverage moved a line by 0.14 to 0.37 eV, or 14 to 27% of the species' change to the vacuum level. A line also depends on its structure: bonds 0.02 Å shorter moved one molecule's Hf 4f by 0.22 eV.", "substrate": {"about": "Its own lines are of a hole in a supercell of 96 atoms of the bulk crystal, at the slab's calculated lattice. The scales' crystals have lattices of their own, so even a pure metal's line can differ a little from the one that sets its scale.", "binding_energy_eV": {"Ru 3d5/2": {"r²SCAN": 279.99, "RPBE": 280.0, "PBEsol": 279.99}}, "clean_face's_work_function_eV": {"r²SCAN": 5.21, "RPBE": 5.02, "PBEsol": 5.3}, "work_function_with_the_species_in_r²SCAN_eV": 5.25}, "lines": [{"line": "S 2p3/2", "atom": "S1", "which_is": "S, bonded to 3 Ru of the surface", "atoms_like_it_with_itself": 1, "bond_lengths_ang": {"surface Ru": [2.31, 2.31, 2.31]}, "height_over_the_clean_face's_outermost_heavy_atom_ang": 0.7, "binding_energy_eV": {"r²SCAN": 161.41, "RPBE": 161.53, "PBEsol": 161.65}, "shifts": [{"from": "free H2S's S bonded to 2 H", "eV": {"r²SCAN": -3.58, "RPBE": -3.64, "PBEsol": -3.25}, "initial-state_part_in_r²SCAN_eV": 1.1, "final-state_part_in_r²SCAN_eV": -4.68}], "in_r²SCAN": {"bader_charge_without_and_with_the_hole_e": [-0.35, -0.36], "species'_gain_of_bader_electrons_with_the_hole": 1.01, "correction_for_the_hole's_images_already_included_eV": 0.0}}, {"line": "Ru 3d5/2", "atom": "Ru2", "which_is": "surface Ru bonded to O and 9 Ru, and to S of the species", "atoms_like_it_with_itself": 3, "bond_lengths_ang": {"O": [2.03], "Ru": "2.60 to 2.83", "species S": [2.31]}, "height_over_the_clean_face's_outermost_heavy_atom_ang": -1.1, "binding_energy_eV": {"r²SCAN": 280.21, "RPBE": 280.2, "PBEsol": 280.19}, "shifts": [{"from": "the substrate's own line", "eV": {"r²SCAN": 0.22, "RPBE": 0.2, "PBEsol": 0.2}, "initial-state_part_in_r²SCAN_eV": 0.22, "final-state_part_in_r²SCAN_eV": 0.0}], "in_r²SCAN": {"bader_charge_without_and_with_the_hole_e": [0.32, -0.02], "correction_for_the_hole's_images_already_included_eV": 0.0}}], "agreement_of_the_functionals": {"shifts_whose_sign_they_agree_on": 2, "shifts_whose_sign_they_disagree_on": 0, "their_mean_span": "0.20 eV, or 11% of the shifts' mean size"}, "clean_face's_top_atoms'_binding_energies_in_r²SCAN_eV": ["Ru bonded to O and 9 Ru, 1.1 Å deep: 280.10", "Ru bonded to 9 Ru, 1.2 Å deep: 279.49", "Ru bonded to 12 Ru, 3.2 Å deep: 280.20"], "structure": {"about": "In Å, with z along the outward normal. The atoms with lines are numbered, and the rest of the species and the slab's nearest atoms follow.", "cell_ang": [[10.788, 0.0, 0.0], [-5.394, 9.343, 0.0], [0.0, 0.0, 19.0]], "atoms": ["S1 0.00 0.00 0.00", "Ru2 0.00 -1.50 -1.75", "O 0.01 -3.21 -0.65", "Ru -1.30 0.75 -1.76", "Ru 1.30 0.75 -1.75", "Ru -1.32 -0.77 -3.88", "Ru 1.33 -0.77 -3.88", "Ru 2.71 -1.57 -1.89", "Ru -2.72 -1.57 -1.89", "Ru 0.00 -3.13 -3.95", "Ru -1.43 -3.94 -1.80", "Ru 1.43 -3.94 -1.80", "O -2.78 1.60 -0.65", "O 2.78 1.60 -0.65"]}, "run_times": ["the ground state of a slab in VASP, in PBEsol and then RPBE and then r²SCAN (69 atoms): 1,139 s on 16 vCPUs (AMD EPYC).", "a core hole of a slab in VASP, in PBEsol and then RPBE and then r²SCAN, 2 runs (69 atoms): 1,133 to 1,614 s each on 16 vCPUs (AMD EPYC)."]}